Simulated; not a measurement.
{"material": "amorphous SiO₂/largely crystalline HfO₂ with an oxide layer of 75% Ca and 25% Ra", "family": "dipole layers between amorphous silica and largely crystalline hafnia", "design": {"dopant": "Ca", "codopant": "Ra", "share": 25}, "added_cations_1e14_per_cm2": {"Ca": 5.44, "Ra": 1.81}, "method": "Learned potentials made this structure. NEP89 quenched the two films, and PET-MAD relaxed them, and then, with every mass set to 25 u, melted the middle of the stack at 5000 K, held it at 3200 K for 4.5 ps, cooled it to 1400 K in 9 ps and then to 100 K, and relaxed it. r²SCAN at 500 eV (PAW, Γ point, dipole correction) then relaxed it for up to 12 steps, towards 0.12 eV/Å. Atoms tagged 0 stayed where the potentials put them, and those tagged 2 moved as one body. The undoped stacks' and crystalline oxides' values were calculated beforehand in the DFT code, with the same PAW files. A threshold shift is the vacuum step of a blank, which is the same stack with a layer of HfO₂, less this stack's.", "check_against_measurements": "This method missed its check: for six elements, differences between mean shifts were 0.32 V off, where 0.25 was allowed and predicting no change gives 0.44. That supports a large change's direction, and not its size. The other quantities are unchecked. No measured shift was compared for Ca. No measured shift was compared for Ra.", "limits": "There is no silicon channel, gate metal or fixed charge, and the layer was put at the interface by hand. The potentials have no explicit long-range electrostatics. PET-MAD's energies favour large dipoles more than r²SCAN's do, so it probably exaggerates differences between layers. The slab's free faces can set its gap. The melt's height is fixed by an assumed volume for each oxide, which the added thickness mostly repeats.", "note": "This is one small glass. Its step scatters from glass to glass by 0.6 to 1.2 V, depending on the layer, so only the mean of many is a prediction. A state's shares are as the DFT code divides it among the atoms, and another division would give other shares.", "zero_of_the_shifts": "The blank only adds HfO₂ to HfO₂, which should shift nothing, yet its vacuum step lies 0.26 ± 0.05 V from that of the stack with no layer, for an unknown cause. So the zero of these shifts is unsure by about that much, and those from the blank were mostly more negative than the measured ones.", "threshold_shift_of_all_cells_V": {"mean": -1.107, "standard_error": 0.083, "cells": 127, "mean_from_the_stack_with_no_layer": -0.846}, "r2SCAN": {"vacuum_step_hafnia_less_silica_eV": 0.064, "slab_gap_eV": 3.964, "highest_filled_state_shares": {"O": 0.95, "Si": 0.0, "Hf": 0.04, "Ca": 0.0, "Ra": 0.0}, "lowest_empty_state_shares": {"O": 0.62, "Si": 0.34, "Hf": 0.0, "Ca": 0.03, "Ra": 0.0}, "threshold_shift_V": -1.682, "largest_force_left_eV_per_angstrom": 0.107, "dopants": {"Ca": {"effective_coordination_number": 4.78, "oxygen_bond_angstrom": 2.348, "share_of_its_oxygens_on_Si": 0.61, "share_of_its_oxygens_on_Hf": 0.43}, "Ra": {"effective_coordination_number": 7.81, "oxygen_bond_angstrom": 2.858, "share_of_its_oxygens_on_Si": 0.6, "share_of_its_oxygens_on_Hf": 0.53}}, "Si_O_Si_bridges": 43, "oxygens_on_one_Si": 10, "O_O_bonds": 0}, "structure_from_the_learned_potentials": {"cell_angstrom": [10.5, 10.5, 29.0], "elements": "O O O O O O Si Si O Si Si O Si Si O O O Si O O O O O Si O Si O O O O O O Si O O Si Si Si O Si O O O O Si O O O Si O O Si Si Si O Si O O O Si O Si O O O Si O O O Si O O O Hf O Hf O O Hf O O O O O Hf Hf O O O O O O Hf O Hf O O O O Hf O O O O O O Hf Hf Hf Hf O O Hf O O O Hf Hf O O O Hf O O O Hf Hf Hf O Hf O O O Hf Hf O O Hf O O O O O Hf Ca Ca O O O Ra Ca Ca Ca Ca O O O O Ra O", "tags": "0100101101011100000011111000011001011101100101010000111000100011111111112112211222121222121121121111222111121211222221222121222221211211121121111111111111111111", "positions_angstrom": [[6.141, 8.973, 7.389], [10.183, 3.583, 11.967], [9.391, 1.949, 9.149], [10.166, 5.298, 6.343], [1.148, 7.838, 9.936], [6.963, 2.756, 8.502], [8.329, 3.202, 9.261], [10.236, 10.328, 12.226], [1.742, 6.793, 5.571], [4.228, 8.883, 10.618], [8.683, 5.002, 6.949], [8.915, 0.283, 11.228], [8.634, 3.927, 12.198], [3.014, 7.5, 13.822], [5.403, 3.307, 6.544], [3.148, 7.397, 7.748], [1.824, 9.548, 8.072], [3.17, 6.574, 6.343], [3.683, 3.306, 8.522], [4.172, 9.455, 9.138], [4.499, 8.335, 13.642], [6.765, 4.327, 15.648], [6.497, 6.046, 10.709], [3.206, 3.413, 10.082], [4.27, 7.243, 10.361], [0.199, 6.823, 6.093], [8.494, 9.266, 6.665], [4.538, 7.1, 5.615], [6.724, 8.22, 5.094], [3.295, 1.995, 10.914], [1.943, 4.112, 12.907], [7.877, 6.436, 6.728], [0.592, 8.653, 8.659], [1.72, 4.057, 10.267], [10.077, 9.801, 9.143], [9.051, 0.409, 9.595], [1.01, 7.533, 11.524], [5.897, 8.88, 12.936], [7.638, 0.006, 8.903], [6.874, 6.182, 12.303], [1.823, 8.139, 14.653], [3.407, 5.007, 6.595], [8.854, 4.558, 8.523], [0.421, 6.021, 11.605], [5.357, 8.448, 6.032], [8.343, 5.479, 12.402], [4.016, 9.436, 6.374], [3.138, 9.808, 11.424], [8.147, 7.855, 5.883], [7.968, 3.675, 6.264], [6.979, 1.038, 6.556], [7.304, 10.127, 7.377], [2.587, 0.794, 11.892], [5.058, 5.845, 10.004], [6.468, 10.169, 13.666], [4.506, 4.257, 7.51], [0.11, 7.644, 7.495], [5.345, 5.358, 8.424], [5.612, 9.32, 11.371], [3.329, 9.028, 7.823], [9.567, 7.525, 5.115], [6.842, 2.643, 6.892], [7.88, 3.306, 10.856], [9.882, 0.336, 13.678], [2.446, 7.371, 12.275], [6.94, 3.045, 14.68], [4.258, 4.553, 10.719], [2.763, 1.138, 13.447], [5.83, 5.491, 13.244], [1.025, 4.516, 11.689], [0.048, 8.723, 12.097], [0.97, 0.708, 11.574], [10.384, 3.535, 23.904], [3.61, 9.126, 18.592], [5.5, 7.979, 18.785], [10.383, 10.225, 22.379], [5.133, 9.107, 22.092], [6.828, 5.517, 20.279], [5.01, 6.304, 19.742], [5.132, 6.385, 21.892], [5.134, 3.855, 22.082], [6.881, 3.536, 23.902], [3.45, 10.38, 20.271], [8.633, 9.11, 22.086], [5.338, 1.425, 19.787], [6.883, 4.974, 22.372], [10.385, 6.341, 23.844], [10.381, 1.092, 23.856], [7.052, 2.566, 19.605], [1.632, 9.105, 22.087], [8.007, 5.305, 17.966], [0.49, 4.126, 15.708], [1.632, 7.633, 23.476], [1.844, 4.888, 18.043], [3.522, 3.699, 18.5], [8.634, 3.86, 22.09], [8.678, 0.108, 18.258], [10.306, 5.127, 20.275], [4.919, 5.225, 18.069], [6.952, 9.407, 18.452], [5.14, 1.134, 21.895], [8.633, 6.388, 21.89], [3.38, 8.781, 23.906], [6.89, 0.033, 20.262], [5.17, 0.048, 18.321], [3.096, 7.406, 19.494], [7.113, 3.535, 17.614], [1.633, 2.386, 23.481], [8.659, 6.165, 19.607], [5.132, 7.634, 23.479], [2.254, 2.203, 17.832], [1.656, 9.987, 18.402], [10.385, 4.972, 22.373], [3.383, 6.339, 23.848], [1.637, 6.382, 21.89], [10.381, 8.782, 23.903], [3.383, 10.219, 22.378], [10.21, 9.117, 18.534], [6.882, 6.342, 23.847], [6.883, 8.783, 23.905], [8.634, 1.14, 21.895], [1.783, 1.129, 19.713], [1.635, 3.853, 22.086], [6.908, 9.276, 16.512], [3.384, 3.533, 23.903], [3.384, 4.971, 22.373], [8.632, 7.638, 23.474], [5.134, 2.388, 23.477], [3.385, 1.091, 23.847], [8.857, 1.515, 19.697], [1.629, 1.133, 21.898], [3.55, 9.004, 16.668], [8.369, 8.093, 19.14], [6.883, 10.226, 22.38], [0.367, 2.941, 17.265], [10.387, 10.447, 20.252], [3.406, 4.999, 20.231], [8.633, 2.387, 23.481], [5.172, 2.645, 17.896], [0.268, 1.401, 16.083], [6.887, 1.093, 23.855], [0.247, 7.202, 18.823], [3.514, 2.401, 20.026], [1.57, 6.033, 19.71], [8.751, 0.07, 15.739], [0.66, 2.436, 14.062], [10.186, 8.984, 16.622], [7.276, 1.94, 15.826], [7.034, 7.722, 12.829], [5.802, 6.82, 15.924], [1.383, 6.139, 15.972], [6.843, 1.238, 12.178], [1.514, 9.94, 15.888], [4.087, 4.23, 13.325], [0.203, 2.372, 19.491], [8.162, 3.047, 13.492], [8.902, 2.734, 17.863], [3.382, 6.111, 14.59], [4.827, 0.586, 15.637], [5.687, 2.577, 13.759]]}, "structure_after_r2SCAN": {"cell_angstrom": [10.5, 10.5, 29.0], "elements": "O O O O O O Si Si O Si Si O Si Si O O O Si O O O O O Si O Si O O O O O O Si O O Si Si Si O Si O O O O Si O O O Si O O Si Si Si O Si O O O Si O Si O O O Si O O O Si O O O Hf O Hf O O Hf O O O O O Hf Hf O O O O O O Hf O Hf O O O O Hf O O O O O O Hf Hf Hf Hf O O Hf O O O Hf Hf O O O Hf O O O Hf Hf Hf O Hf O O O Hf Hf O O Hf O O O O O Hf Ca Ca O O O Ra Ca Ca Ca Ca O O O O Ra O", "tags": "0100101101011100000011111000011001011101100101010000111000100011111111112112211222121222121121121111222111121211222221222121222221211211121121111111111111111111", "positions_angstrom": [[6.141, 8.973, 7.389], [10.259, 3.548, 11.857], [9.391, 1.949, 9.149], [10.166, 5.298, 6.343], [1.165, 7.82, 9.91], [6.963, 2.756, 8.502], [8.332, 3.198, 9.258], [10.316, 10.315, 12.188], [1.742, 6.793, 5.571], [4.292, 8.851, 10.606], [8.683, 5.002, 6.949], [8.966, 0.269, 11.222], [8.724, 3.88, 12.153], [3.146, 7.412, 13.746], [5.403, 3.307, 6.544], [3.148, 7.397, 7.748], [1.824, 9.548, 8.072], [3.17, 6.574, 6.343], [3.683, 3.306, 8.522], [4.172, 9.455, 9.138], [4.616, 8.235, 13.54], [7.025, 4.247, 15.615], [6.563, 6.005, 10.665], [3.236, 3.414, 10.082], [4.321, 7.218, 10.318], [0.199, 6.823, 6.093], [8.494, 9.266, 6.665], [4.538, 7.1, 5.615], [6.724, 8.22, 5.094], [3.336, 1.986, 10.874], [2.043, 4.056, 12.806], [7.877, 6.436, 6.728], [0.592, 8.653, 8.659], [1.758, 4.077, 10.192], [10.077, 9.801, 9.143], [9.057, 0.408, 9.598], [1.075, 7.515, 11.508], [6.003, 8.795, 12.857], [7.638, 0.006, 8.903], [6.956, 6.091, 12.26], [1.974, 8.082, 14.575], [3.407, 5.007, 6.595], [8.854, 4.558, 8.523], [0.486, 6.006, 11.6], [5.357, 8.448, 6.032], [8.445, 5.432, 12.351], [4.016, 9.436, 6.374], [3.252, 9.81, 11.433], [8.147, 7.855, 5.883], [7.968, 3.675, 6.264], [6.979, 1.038, 6.556], [7.304, 10.127, 7.377], [2.656, 0.783, 11.858], [5.103, 5.819, 10.01], [6.58, 10.083, 13.568], [4.506, 4.257, 7.51], [0.11, 7.644, 7.495], [5.345, 5.358, 8.424], [5.719, 9.233, 11.291], [3.329, 9.028, 7.823], [9.567, 7.525, 5.115], [6.842, 2.643, 6.892], [7.899, 3.29, 10.84], [9.997, 0.355, 13.627], [2.536, 7.358, 12.196], [7.141, 2.964, 14.664], [4.304, 4.533, 10.714], [2.836, 1.15, 13.4], [5.93, 5.34, 13.165], [1.09, 4.5, 11.635], [0.109, 8.706, 12.073], [1.05, 0.661, 11.494], [10.82, 3.341, 23.78], [4.019, 8.9, 18.487], [5.928, 7.749, 18.652], [10.818, 10.031, 22.255], [5.568, 8.913, 21.968], [7.274, 5.31, 20.157], [5.452, 6.084, 19.622], [5.568, 6.191, 21.768], [5.569, 3.661, 21.958], [7.316, 3.342, 23.778], [3.857, 10.18, 20.155], [9.068, 8.916, 21.962], [5.735, 1.217, 19.67], [7.318, 4.78, 22.248], [10.821, 6.147, 23.72], [10.816, 0.898, 23.732], [7.434, 2.385, 19.507], [2.067, 8.911, 21.963], [8.473, 5.14, 17.852], [0.772, 4.05, 15.679], [2.067, 7.439, 23.352], [2.256, 4.686, 17.937], [3.927, 3.491, 18.406], [9.069, 3.666, 21.966], [9.082, -0.077, 18.151], [10.742, 4.952, 20.149], [5.408, 4.963, 17.988], [7.359, 9.194, 18.342], [5.576, 0.94, 21.771], [9.068, 6.194, 21.766], [3.815, 8.587, 23.782], [7.327, -0.146, 20.137], [5.565, -0.189, 18.237], [3.541, 7.188, 19.397], [7.473, 3.407, 17.548], [2.068, 2.192, 23.357], [9.093, 5.983, 19.492], [5.568, 7.44, 23.355], [2.647, 2.013, 17.719], [2.072, 9.795, 18.293], [10.82, 4.778, 22.249], [3.819, 6.145, 23.724], [2.073, 6.188, 21.766], [10.816, 8.588, 23.779], [3.818, 10.025, 22.254], [10.614, 8.929, 18.434], [7.317, 6.148, 23.723], [7.318, 8.589, 23.781], [9.069, 0.946, 21.771], [2.186, 0.935, 19.596], [2.07, 3.659, 21.962], [7.312, 9.131, 16.416], [3.819, 3.339, 23.779], [3.819, 4.777, 22.249], [9.067, 7.444, 23.35], [5.57, 2.194, 23.353], [3.821, 0.897, 23.723], [9.238, 1.329, 19.584], [2.064, 0.939, 21.774], [3.898, 8.717, 16.573], [8.815, 7.912, 19.051], [7.318, 10.032, 22.256], [0.744, 2.826, 17.215], [10.807, 10.253, 20.13], [3.834, 4.793, 20.109], [9.069, 2.193, 23.357], [5.552, 2.412, 17.808], [0.622, 1.305, 16.013], [7.323, 0.899, 23.731], [0.717, 7.006, 18.629], [3.908, 2.201, 19.929], [2.0, 5.842, 19.591], [9.09, -0.018, 15.737], [0.798, 2.393, 14.024], [10.57, 8.84, 16.527], [7.58, 1.854, 15.765], [7.122, 7.622, 12.792], [6.026, 6.734, 15.818], [1.51, 6.156, 15.982], [6.899, 1.203, 12.197], [1.887, 9.862, 15.842], [4.171, 4.11, 13.37], [0.605, 2.18, 19.394], [8.3, 2.976, 13.428], [9.271, 2.575, 17.781], [3.477, 6.014, 14.492], [5.162, 0.472, 15.668], [5.843, 2.496, 13.803]]}, "run_times": ["melt and quench of 2 cells with the learned potential PET-MAD, 64 runs (160 atoms): 3,443 to 6,582 s each on 4 vCPUs (AMD EPYC, Intel Xeon).", "r²SCAN relaxation, 127 runs (160 atoms): 231 to 2,718 s each on 16 vCPUs (AMD EPYC, Intel Xeon).", "HSE06 single point, 4 runs (160 atoms): 812 to 946 s each on 16 vCPUs (Intel Xeon)."]}